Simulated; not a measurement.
{"formula": "Rb3Na2ScF9", "space_group": "P-3m1", "property": "Bader charges", "method": {"name": "r²SCAN, with Bader's analysis of the density", "program": "our DFT code", "known_error": "In our tests on over 100 crystals, our DFT code's and VASP's mean charges of an element differed by 0.01 e in the median, and by about 0.3 e at most, in perchlorates, where our DFT code's match a calculation with all the electrons."}, "notes": ["Sites are numbered by element in the order of the structure's list, and are given only where an element's atoms differ by 0.05 e or more.", "A Bader charge is not an oxidation state: in a salt it's usually smaller, and in an alloy it also counts how the atoms share the space.", "Our own script averages the atoms' charges, and gives any maximum of the density on a bond between two like atoms of a non-metal or metalloid to those atoms.", "Electrons between the atoms, as in an electride, count as an atom's unless the density has a maximum there.", "The remaining notes are on the crystal's structure and ground state.", "r²SCAN can give a metal moments that are too large, or that the real one lacks, and can choose the wrong order."], "caution": "The crystal's structure or ground state is in some doubt; see the notes after the results.", "structure": {"cell": {"a": 6.019, "c": 7.673}, "sites": [["Rb", "1a", 0, 0, 0], ["Rb", "2d", "1/3", "2/3", 0.3256], ["Na", "2d", "1/3", "2/3", 0.8125], ["Sc", "1b", 0, 0, 0.5], ["F", "3e", 0.5, 0, 0], ["F", "6i", 0.1572, 0.8428, 0.6519]], "relaxed_in": "r²SCAN", "starting_structure": "a calculated one from the Alexandria database"}, "values": {"mean_charges_e": {"Rb": 0.91, "Na": 0.9, "Sc": 2.22, "F": -0.75}, "charges_of_unlike_sites_e": {"F1": -0.6, "F2": -0.82}, "mean_basin_volumes_Å3": {"Rb": 24.7, "Na": 7.5, "Sc": 7.9, "F": 16.0}}, "ground_state": {"method": "r²SCAN", "program": "our DFT code", "energy_above_hull_meV_per_atom": 39, "magnetic_order": "ferromagnetic", "kind_of_order_is_decided_in_this_method": false}, "notes_on_the_results": {"notes": ["The remaining notes are on the crystal's structure and ground state.", "The magnetic order is undecided, since the lowest states are too close to rank with confidence.", "The ground state's Fermi level lies about 0.1 eV below a gap of about 7.5 eV, with 1 hole between them for every 15 atoms. The crystal's carriers and moments are those of holes in its anions' p bands. A functional without exact exchange spreads such holes too far, and so can a hybrid on the same symmetric structure. A real crystal would probably trap them, on single anions or in bonds between two, and not be a magnetic metal."]}, "run_times": {"this_property": ["Our DFT code, r²SCAN single point with Bader charges (15 atoms, 486 k-points, spin-polarised): 47 s on 16 vCPUs (Intel Xeon)."]}}